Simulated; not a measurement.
{"reaction": "GeMe3(CF3) → GeMe2(CF3) + Me", "what": "Loss of Me from trimethyl(trifluoromethyl)germane as a radical, in the gas", "ligands": {"Me": "methyl", "CF3": "trifluoromethyl"}, "about": "Each species is calculated as one uncharged molecule in vacuum, in its lowest form found, whatever its form in a real solid, liquid or vapour. Molecules are chosen to fill series, and some have never been made.", "series": ["Loss of Me from MMe3(CF3) as a radical, in the gas", "Loss of X from Ge(CF3)X3 as a radical, in the gas", "Loss of Me from GeMe3Z as a radical, in the gas"], "method": {"program": "The DFT code, in Gaussian basis sets, with all electrons and scalar relativity (X2C).", "structures": "Shapes, conformers and spins were searched with the learned potential OrbMol-v2. The lowest few of each spin were then relaxed in PBE0-D3(BJ), which also gave the harmonic vibrations. That used x2c-TZVPPall on C and H, and the energies' basis on other atoms.", "energies": "Single points on those structures, each with a search for lower electronic states, in x2c-TZVPPall (quadruple zeta from K on) with added diffuse functions, and with no counterpoise correction. Open shells are unrestricted, and so is a singlet where that lowers it. Each species has the spin that is lowest in ωB97M-V, which is the main method. ωB97M(2) is a double hybrid.", "CCSD(T)": "On restricted Hartree–Fock orbitals, in x2c-TZVPPall, plus MP2's change on going to x2c-QZVPPall with added diffuse functions. Hf to Hg instead have cc-pwCVTZ-PP and cc-pwCVQZ-PP, with core potentials. The valence is correlated, with any shells just under it, and the rest is frozen. It isn't extrapolated to a complete basis.", "thermal_terms": "An ideal gas at 1 bar, of rigid rotors with PBE0-D3(BJ)'s unscaled harmonic vibrations. The entropy of modes under about 100 cm⁻¹ is damped by Grimme's formula. Only one conformer counts, so entropies and free energies of floppy molecules are rough. All the methods share these terms, and the spin–orbit shift.", "charges_and_bond_orders": "Intrinsic charges and spin populations come from the DFT code's own form of intrinsic atomic orbitals, and bond orders are Wiberg–Mayer indices in similar orbitals.", "spin_orbit_coupling": "Only degenerate radicals' first-order lowering is counted, from their PBE0 orbitals, or for a free atom from the DFT code's built-in PBE atom."}, "check_against_measurements": "On 36 measured main-group bond enthalpies (nearly all to H, halogens or alkyls, and none of them to Ga or In), ωB97M-V is off by a mean of 10 kJ/mol (3.1%), and passes the marks that were set beforehand. Its changes between like molecules are 18% off, and 40 of the 40 clear ones have the right sign. The other methods' mean errors are PBE0-D3(BJ) 4.7% on 39, r²SCAN-D4 5.4% on 39, ωB97M(2) 3.3%, CCSD(T) 3.3% on 38. Cases that the two ωB97M functionals were probably fitted to don't count for those.", "check_of_the_search": "Of 139 random reactions that were searched again, with 2.5 times the effort and other random starts, 0 of 263 species and 2 of 32 saddles came out over 4 kJ/mol lower. The largest fall in a barrier was 41 kJ/mol (13%). The reaction enthalpies moved by a mean of 0.1 kJ/mol (0.04%). That leaves out 1 whose repeat hadn't ended.", "products_less_reactants": {"enthalpy_at_298_K_kJ_per_mol": {"ωB97M-V": 341.8, "PBE0-D3(BJ)": 333.1, "r²SCAN-D4": 315.7, "ωB97M(2)": 349.2, "CCSD(T)": 345.3}, "agreement": "The 5 values agree on its sign. They span 33 kJ/mol, or 10% of ωB97M-V's.", "its_parts_kJ_per_mol": {"ωB97M-V electronic energy": 357.4, "spin–orbit shift": 0.0, "PBE0-D3(BJ) zero-point energy": -20.4, "heating to 298 K": 4.9}, "PBE0-D3(BJ)_entropy_at_298_K_J_per_mol_K": 172, "ωB97M-V_Gibbs_energy_at_1_bar_kJ_per_mol": {"298 K": 291, "500 K": 255, "700 K": 221}, "D3(BJ)_dispersion's_part_of_PBE0's_value_kJ_per_mol": 8.0}, "the_broken_bond_in_PBE0-D3(BJ)": {"ligand": "Me", "distances_Å": {"Ge–C": 1.941}, "bond_order": 0.93, "relaxed_force_constant_N_per_m": 266, "ligand's_intrinsic_charge_e": -0.23, "ligand's_Bader_charge_e": -0.36, "electronic_energy_to_part_the_unrelaxed_fragments_kJ_per_mol": 381, "their_relaxation_afterwards_kJ_per_mol": {"the rest": -1, "the ligand": -32}}, "ceilings_on_the_rate": {"method": "A rough ceiling, as no path was searched: the equilibrium constant, times the rate at which the two products would rejoin if every collision of hard spheres 5 Å across did so, and at most kT/h. A barrier to rejoining, a change of spin or the need to line up makes the real rate lower, perhaps by powers of ten. It's the forward rate alone, in the high-pressure limit, so a small molecule at a reactor's pressure can be far slower, and a surface far faster. The rates aren't checked against measurements, and an error of 10 kJ/mol changes one 8-fold at 300 °C. The methods share their entropies, whose error can be tenfold too, and isn't in the spread.", "200 °C": {"log10_of_the_rate_per_s": {"ωB97M-V": -18.7, "PBE0-D3(BJ)": -17.7, "r²SCAN-D4": -15.8, "ωB97M(2)": -19.5, "CCSD(T)": -19.1}, "spread_across_methods_in_powers_of_ten": 3.7, "in_ωB97M-V": {"set_by": "the products' parting", "ΔH_kJ_per_mol": 342, "log10_of_the_prefactor_of_exp(−ΔH/RT)_per_s": 19.1}}, "300 °C": {"log10_of_the_rate_per_s": {"ωB97M-V": -12.1, "PBE0-D3(BJ)": -11.4, "r²SCAN-D4": -9.8, "ωB97M(2)": -12.8, "CCSD(T)": -12.5}, "spread_across_methods_in_powers_of_ten": 3.0, "in_ωB97M-V": {"set_by": "the products' parting", "ΔH_kJ_per_mol": 342, "log10_of_the_prefactor_of_exp(−ΔH/RT)_per_s": 19.0}}, "400 °C": {"log10_of_the_rate_per_s": {"ωB97M-V": -7.5, "PBE0-D3(BJ)": -6.9, "r²SCAN-D4": -5.5, "ωB97M(2)": -8.1, "CCSD(T)": -7.8}, "spread_across_methods_in_powers_of_ten": 2.6, "in_ωB97M-V": {"set_by": "the products' parting", "ΔH_kJ_per_mol": 341, "log10_of_the_prefactor_of_exp(−ΔH/RT)_per_s": 18.9}}}, "species": [{"species": "GeMe3(CF3)", "name": "trimethyl(trifluoromethyl)germane", "formula": "C4H9F3Ge", "spin": "singlet", "starts_relaxed": {"by the learned potential": 16, "by DFT, until clearly higher": 1}, "in_PBE0-D3(BJ)": {"bonds_to_the_centre": [{"ligand": "Me", "count": 3, "distances_Å": {"Ge–C": 1.941}, "bond_order": 0.93, "relaxed_force_constant_N_per_m": 266, "ligand's_intrinsic_charge_e": -0.23}, {"ligand": "CF3", "count": 1, "distances_Å": {"Ge–C": 2.009}, "bond_order": 0.8, "relaxed_force_constant_N_per_m": 228, "ligand's_intrinsic_charge_e": -0.29}], "angles_degrees": {"C–Ge–C": [106, 113]}, "centre's_charge_e": {"intrinsic": 0.97, "Bader": 1.61}, "dipole_moment_D": 3.06, "highest_filled_level_eV": -8.55, "orbital_gap_eV": 8.19, "zero_point_energy_kJ_per_mol": 325.7, "entropy_at_298_K_J_per_mol_K": 436, "strongest_harmonic_infrared_bands_[cm⁻¹,km/mol]": [[623, 41], [771, 38], [850, 137], [1111, 410], [1200, 173]], "atoms_Å": "Ge 0.000 0.000 0.000; C -1.414 0.615 1.178; H -1.079 0.575 2.215; H -1.687 1.643 0.939; H -2.297 -0.015 1.072; C 1.561 1.152 0.046; H 1.282 2.179 -0.185; H 2.012 1.127 1.039; H 2.301 0.817 -0.681; C 0.444 -1.869 0.280; H 0.851 -2.009 1.282; H 1.187 -2.195 -0.447; H -0.446 -2.490 0.176; F 0.154 -0.286 -2.796; C -0.733 0.127 -1.867; F -1.074 1.389 -2.200; F -1.841 -0.625 -2.036"}}, {"species": "GeMe2(CF3)", "name": "dimethyl(trifluoromethyl)germanium", "formula": "C3H6F3Ge", "spin": "doublet", "⟨S²⟩_in_ωB97M-V": 0.751, "starts_relaxed": {"by the learned potential": 16, "by DFT, until clearly higher": 2}, "in_PBE0-D3(BJ)": {"bonds_to_the_centre": [{"ligand": "Me", "count": 2, "distances_Å": {"Ge–C": 1.953}, "bond_order": 0.96, "relaxed_force_constant_N_per_m": 244, "ligand's_intrinsic_charge_e": -0.2}, {"ligand": "CF3", "count": 1, "distances_Å": {"Ge–C": 2.022}, "bond_order": 0.82, "relaxed_force_constant_N_per_m": 211, "ligand's_intrinsic_charge_e": -0.27}], "angles_degrees": {"C–Ge–C": [106, 113]}, "centre's_charge_e": {"intrinsic": 0.68, "Bader": 1.15}, "centre's_intrinsic_spin_population": 0.84, "dipole_moment_D": 2.93, "highest_filled_level_eV": -6.19, "orbital_gap_eV": 3.38, "zero_point_energy_kJ_per_mol": 227.1, "entropy_at_298_K_J_per_mol_K": 413, "strongest_harmonic_infrared_bands_[cm⁻¹,km/mol]": [[808, 37], [852, 41], [1099, 208], [1129, 198], [1172, 246]], "atoms_Å": "Ge 0.000 0.000 0.000; C 0.091 -0.597 -1.857; H -0.861 -1.030 -2.159; H 0.311 0.264 -2.494; H 0.878 -1.339 -1.977; C -1.302 1.426 0.286; H -1.057 2.262 -0.373; H -1.272 1.767 1.319; H -2.306 1.070 0.054; F 2.088 1.844 -0.395; C 1.809 0.801 0.419; F 1.888 1.270 1.677; F 2.812 -0.081 0.266"}}, {"species": "Me", "name": "methyl radical", "formula": "CH3", "smiles": "[CH3]", "spin": "doublet", "⟨S²⟩_in_ωB97M-V": 0.753}], "run_times": ["search over shapes, conformers and spins, with the learned potential OrbMol-v2, 3 runs (4 to 17 atoms): 14 to 92 s each on 4 vCPUs (AMD EPYC).", "PBE0-D3(BJ) relaxations and vibrations, in the DFT code, 2 runs (13 to 17 atoms): 161 to 224 s each on 8 vCPUs (AMD EPYC).", "single points in four functionals, with PBE0's charges and bond orders, in the DFT code, 2 runs (13 to 17 atoms): 64 to 119 s each on 8 vCPUs (AMD EPYC).", "PBE0-D3(BJ) relaxations and vibrations, in the DFT code (4 atoms): 14 s on 4 vCPUs (Intel Xeon).", "single points in four functionals, with PBE0's charges and bond orders, in the DFT code (4 atoms): 15 s on 4 vCPUs (AMD EPYC).", "CCSD(T) in a triple-zeta basis, and MP2 in a quadruple-zeta one, in the DFT code, 2 runs (13 to 17 atoms): 369 to 790 s each on 16 vCPUs (AMD EPYC).", "CCSD(T) in a triple-zeta basis, and MP2 in a quadruple-zeta one, in the DFT code (4 atoms): 4 s on 4 vCPUs (AMD EPYC).", "PBE0-D3(BJ) single points of the two unrelaxed fragments, in the DFT code (13 atoms): 11 s on 4 vCPUs (AMD EPYC)."]}